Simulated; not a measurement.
{"series": "Ions by the loss of X from Hf(NH2)3X, in the gas", "what_changes": "the ligand X", "about": "These values are gathered from the members' own records, and the series may have further members that aren't given here. A pair of members is compared in the methods that have both. The methods disagree on it if two put it in opposite orders, each by more than any stated margin, and it's otherwise too close to tell if one is within that margin. Signs are counted likewise. A percentage is null where the mean size is within the margin. Agreement between methods doesn't show that they're right.", "quantities": [{"quantity": "the threshold at 0 K of dissociative attachment, with the electron on what is lost, in eV", "methods_and_checks": ["A threshold is the least energy that an electron has to bring for the parts at rest, with no barrier or resonance calculated, and a negative one means that the step gives out energy. Single points in PySCF, in a triple-zeta basis with diffuse functions (quadruple zeta for CCSD(T)), on ωB97X-D3(BJ) structures, with a shared spin–orbit shift and, unless the value is vertical, zero-point energy. A member may never have been made. Each ion has the lowest form that any start reached. Other isomers weren't searched for, and may lie lower. Thresholds of attachment aren't checked against measurements."], "members": [{"member": "e⁻ + HfCp(NH2)3 → Hf(NH2)3 + Cp⁻ (X = Cp)", "ωB97M-V": 2.62, "PBE0-D3(BJ)": 2.47, "r²SCAN-D4": 2.42, "B2GP-PLYP-D3(BJ)": 2.66}, {"member": "e⁻ + HfCl(NH2)3 → Hf(NH2)3 + Cl⁻ (X = Cl)", "ωB97M-V": 1.97, "PBE0-D3(BJ)": 1.91, "r²SCAN-D4": 1.9, "B2GP-PLYP-D3(BJ)": 2.03, "CCSD(T)": 1.95}, {"member": "e⁻ + Hf(NH2)4 → Hf(NH2)3 + NH2⁻ (X = NH2, amido)", "ωB97M-V": 3.95, "PBE0-D3(BJ)": 3.87, "r²SCAN-D4": 3.81, "B2GP-PLYP-D3(BJ)": 3.95, "CCSD(T)": 3.82}, {"member": "e⁻ + Hf(NH2)3(NMe2) → Hf(NH2)3 + NMe2⁻ (X = NMe2, dimethylamido)", "ωB97M-V": 3.6, "PBE0-D3(BJ)": 3.47, "r²SCAN-D4": 3.38, "B2GP-PLYP-D3(BJ)": 3.68, "CCSD(T)": 3.58}], "agreement": {"margin": 0.05, "all methods": {"on_each_member's_sign": {"agree": 4, "disagree": 0}, "on_each_pair's_order": {"agree": 6, "disagree": 0}}, "PBE0-D3(BJ) against ωB97M-V": {"on_each_member's_sign": {"agree": 4, "disagree": 0}, "on_each_pair's_order": {"agree": 6, "disagree": 0}, "mean_difference": -0.105, "mean_absolute_difference_as_percent_of_the_mean_size": 3.5, "mean_absolute_difference_in_changes_between_members_as_percent_of_their_mean_size": 4.6}, "r²SCAN-D4 against ωB97M-V": {"on_each_member's_sign": {"agree": 4, "disagree": 0}, "on_each_pair's_order": {"agree": 6, "disagree": 0}, "mean_difference": -0.158, "mean_absolute_difference_as_percent_of_the_mean_size": 5.2, "mean_absolute_difference_in_changes_between_members_as_percent_of_their_mean_size": 7.4}, "B2GP-PLYP-D3(BJ) against ωB97M-V": {"on_each_member's_sign": {"agree": 4, "disagree": 0}, "on_each_pair's_order": {"agree": 6, "disagree": 0}, "mean_difference": 0.045, "mean_absolute_difference_as_percent_of_the_mean_size": 1.5, "mean_absolute_difference_in_changes_between_members_as_percent_of_their_mean_size": 3.8}, "CCSD(T) against ωB97M-V": {"on_each_member's_sign": {"agree": 3, "disagree": 0}, "on_each_pair's_order": {"agree": 3, "disagree": 0}, "mean_difference": -0.0567, "mean_absolute_difference_as_percent_of_the_mean_size": 1.8, "mean_absolute_difference_in_changes_between_members_as_percent_of_their_mean_size": 5.6}}}, {"quantity": "the threshold at 0 K of dissociative ionisation, in eV", "methods_and_checks": ["A threshold is the least energy that an electron has to bring for the parts at rest, with no barrier or resonance calculated, and a negative one means that the step gives out energy. Single points in PySCF, in a triple-zeta basis with diffuse functions (quadruple zeta for CCSD(T)), on ωB97X-D3(BJ) structures, with a shared spin–orbit shift and, unless the value is vertical, zero-point energy. A member may never have been made. Each ion has the lowest form that any start reached. Other isomers weren't searched for, and may lie lower. The check that follows covers only the members that are marked as within it. On 16 measured thresholds of dissociative ionisation (of halomethanes, three hydrides and three carbonyls), ωB97M-V is off by a mean of 0.25 eV (2.1%), which passes the limit of 3% that was set beforehand, as do its trends."], "members": [{"member": "e⁻ + HfCp(NH2)3 → Hf(NH2)3⁺ + Cp + 2 e⁻ (X = Cp)", "ωB97M-V": 10.17, "PBE0-D3(BJ)": 9.99, "r²SCAN-D4": 9.95, "B2GP-PLYP-D3(BJ)": 10.28}, {"member": "e⁻ + HfCl(NH2)3 → Hf(NH2)3⁺ + Cl + 2 e⁻ (X = Cl)", "ωB97M-V": 11.32, "PBE0-D3(BJ)": 11.22, "r²SCAN-D4": 11.3, "B2GP-PLYP-D3(BJ)": 11.32, "CCSD(T)": 11.33}, {"member": "e⁻ + Hf(NH2)4 → Hf(NH2)3⁺ + NH2 + 2 e⁻ (X = NH2, amido)", "ωB97M-V": 10.39, "PBE0-D3(BJ)": 10.21, "r²SCAN-D4": 10.18, "B2GP-PLYP-D3(BJ)": 10.37, "CCSD(T)": 10.4}, {"member": "e⁻ + Hf(NH2)3(NMe2) → Hf(NH2)3⁺ + NMe2 + 2 e⁻ (X = NMe2, dimethylamido)", "ωB97M-V": 9.83, "PBE0-D3(BJ)": 9.66, "r²SCAN-D4": 9.62, "B2GP-PLYP-D3(BJ)": 9.92, "CCSD(T)": 9.94}], "agreement": {"margin": 0.05, "all methods": {"on_each_member's_sign": {"agree": 4, "disagree": 0}, "on_each_pair's_order": {"agree": 6, "disagree": 0}}, "PBE0-D3(BJ) against ωB97M-V": {"on_each_member's_sign": {"agree": 4, "disagree": 0}, "on_each_pair's_order": {"agree": 6, "disagree": 0}, "mean_difference": -0.157, "mean_absolute_difference_as_percent_of_the_mean_size": 1.5, "mean_absolute_difference_in_changes_between_members_as_percent_of_their_mean_size": 5.3}, "r²SCAN-D4 against ωB97M-V": {"on_each_member's_sign": {"agree": 4, "disagree": 0}, "on_each_pair's_order": {"agree": 6, "disagree": 0}, "mean_difference": -0.165, "mean_absolute_difference_as_percent_of_the_mean_size": 1.6, "mean_absolute_difference_in_changes_between_members_as_percent_of_their_mean_size": 12.8}, "B2GP-PLYP-D3(BJ) against ωB97M-V": {"on_each_member's_sign": {"agree": 4, "disagree": 0}, "on_each_pair's_order": {"agree": 6, "disagree": 0}, "mean_difference": 0.045, "mean_absolute_difference_as_percent_of_the_mean_size": 0.5, "mean_absolute_difference_in_changes_between_members_as_percent_of_their_mean_size": 10.2}, "CCSD(T) against ωB97M-V": {"on_each_member's_sign": {"agree": 3, "disagree": 0}, "on_each_pair's_order": {"agree": 3, "disagree": 0}, "mean_difference": 0.0433, "mean_absolute_difference_as_percent_of_the_mean_size": 0.4, "mean_absolute_difference_in_changes_between_members_as_percent_of_their_mean_size": 6.7}}}, {"quantity": "the threshold at 0 K of dissociative attachment, with the electron on what remains, in eV", "methods_and_checks": ["A threshold is the least energy that an electron has to bring for the parts at rest, with no barrier or resonance calculated, and a negative one means that the step gives out energy. Single points in PySCF, in a triple-zeta basis with diffuse functions (quadruple zeta for CCSD(T)), on ωB97X-D3(BJ) structures, with a shared spin–orbit shift and, unless the value is vertical, zero-point energy. A member may never have been made. Each ion has the lowest form that any start reached. Other isomers weren't searched for, and may lie lower. Thresholds of attachment aren't checked against measurements."], "members": [{"member": "e⁻ + HfCp(NH2)3 → Hf(NH2)3⁻ + Cp (X = Cp)", "ωB97M-V": 4.2, "PBE0-D3(BJ)": 4.04, "r²SCAN-D4": 4.03, "B2GP-PLYP-D3(BJ)": 4.18}, {"member": "e⁻ + HfCl(NH2)3 → Hf(NH2)3⁻ + Cl (X = Cl)", "ωB97M-V": 5.35, "PBE0-D3(BJ)": 5.27, "r²SCAN-D4": 5.39, "B2GP-PLYP-D3(BJ)": 5.23, "CCSD(T)": 5.05}, {"member": "e⁻ + Hf(NH2)4 → Hf(NH2)3⁻ + NH2 (X = NH2, amido)", "ωB97M-V": 4.42, "PBE0-D3(BJ)": 4.26, "r²SCAN-D4": 4.26, "B2GP-PLYP-D3(BJ)": 4.28, "CCSD(T)": 4.12}, {"member": "e⁻ + Hf(NH2)3(NMe2) → Hf(NH2)3⁻ + NMe2 (X = NMe2, dimethylamido)", "ωB97M-V": 3.87, "PBE0-D3(BJ)": 3.72, "r²SCAN-D4": 3.7, "B2GP-PLYP-D3(BJ)": 3.82, "CCSD(T)": 3.66}], "agreement": {"margin": 0.05, "all methods": {"on_each_member's_sign": {"agree": 4, "disagree": 0}, "on_each_pair's_order": {"agree": 6, "disagree": 0}}, "PBE0-D3(BJ) against ωB97M-V": {"on_each_member's_sign": {"agree": 4, "disagree": 0}, "on_each_pair's_order": {"agree": 6, "disagree": 0}, "mean_difference": -0.138, "mean_absolute_difference_as_percent_of_the_mean_size": 3.1, "mean_absolute_difference_in_changes_between_members_as_percent_of_their_mean_size": 5.4}, "r²SCAN-D4 against ωB97M-V": {"on_each_member's_sign": {"agree": 4, "disagree": 0}, "on_each_pair's_order": {"agree": 6, "disagree": 0}, "mean_difference": -0.115, "mean_absolute_difference_as_percent_of_the_mean_size": 3.0, "mean_absolute_difference_in_changes_between_members_as_percent_of_their_mean_size": 13.7}, "B2GP-PLYP-D3(BJ) against ωB97M-V": {"on_each_member's_sign": {"agree": 4, "disagree": 0}, "on_each_pair's_order": {"agree": 6, "disagree": 0}, "mean_difference": -0.0825, "mean_absolute_difference_as_percent_of_the_mean_size": 1.8, "mean_absolute_difference_in_changes_between_members_as_percent_of_their_mean_size": 9.2}, "CCSD(T) against ωB97M-V": {"on_each_member's_sign": {"agree": 3, "disagree": 0}, "on_each_pair's_order": {"agree": 3, "disagree": 0}, "mean_difference": -0.27, "mean_absolute_difference_as_percent_of_the_mean_size": 5.9, "mean_absolute_difference_in_changes_between_members_as_percent_of_their_mean_size": 6.1}}}]}